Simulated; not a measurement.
{"formula": "TaV2", "space_group": "Fd-3m", "property": "relaxed structure and ground state", "method": {"name": "PBE", "program": "dft", "in_general": "The crystal is relaxed with density functional theory in a plane-wave PAW code, using PBE, a GGA functional, with spin. DFT starts from a learned potential's guess (PET-MAD or PET-OMat) where that lies near the starting structure, and from the starting structure too where the guess goes far. A few collinear magnetic orders are tried wherever a moment survives, and the relaxation keeps the starting symmetry unless such an order lowers it. All this is at 0 K, for perfectly ordered crystals, without zero-point energy, spin–orbit coupling, a Hubbard U or long-range dispersion forces."}, "values": {"volume_Å3_per_atom": 15.12, "density_g_per_cm3": 10.36, "formation_energy_eV_per_atom": -0.11, "band_gap_eV": 0.0, "magnetic_order": "none"}, "structure": {"origin_choice": 2, "cell": {"a": 7.132}, "sites": [["Ta", "8a", 0.125, 0.125, 0.125], ["V", "16d", 0.5, 0.5, 0.5]], "relaxed_in": "PBE", "starting_structure": "a measured one from the Crystallography Open Database", "before_relaxation": {"space_group": "Fd-3m", "origin_choice": 2, "cell": {"a": 7.16}, "sites": [["Ta", "8a", 0.125, 0.125, 0.125], ["V", "16d", 0.5, 0.5, 0.5]]}}, "measured": ["Measured at an unlisted temperature: a = 7.160 Å (Vestnik Moskovskogo Universiteta, Khimiya 11, 696, 1970; COD 1527465). The relaxed volume is 1.2% smaller."], "notes_on_the_results": {"notes": ["Relaxed TaV₂: space group Fd-3m, 6 atoms in the primitive cell, 15.12 Å³ per atom, 10.36 g/cm³", "Neighbours: Ta has 12 V at 2.96 Å and 4 Ta at 3.09 Å. V has 6 V at 2.52 Å and 6 Ta at 2.96 Å [icosahedron].", "Formation energy: −0.110 eV per atom, from bcc Ta (space group Im-3m) and bcc V (space group Im-3m).", "Magnetism: no moments. No lower state came from starting with parallel or opposed spins.", "Band gap (PBE): none, so it is a metal. The density of states at the Fermi level, averaged over about 0.1 eV, is 1.80 per eV per atom."]}, "run_times": {"this_calculation": ["PBE single point, 12 runs: from 3 s (6 atoms, 7×7×7 k-mesh, light settings) to 35 s (12 atoms, 256 k-points, spin-polarised, light settings) on 4 vCPUs, summing to 2.2 min.", "PBE relaxation (6 atoms, 432 k-points, 5 steps): 6 s on 4 vCPUs (Intel Xeon).", "PBE single point with band energies (6 atoms, 8×8×8 k-mesh, bands at 96 k-points): 7 s on 4 vCPUs (Intel Xeon).", "Together these used 9.9 vCPU-minutes."]}}